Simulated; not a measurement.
{"formula": "MgMoO4", "space_group": "P2/c", "property": "point defect", "of": {"defect": "Mo on Mg's site"}, "method": {"name": "HSE06 supercell at one k-point, with the atoms held where r²SCAN left them after a search in PBEsol, and corrected for its size", "program": "VASP 6.6.1, with our DFT code for the band gap and the permittivities, and pydefect 0.10.1 for the correction", "known_error": "This sort of defect wasn't checked systematically, but donors' levels deeper than 0.1 eV were 0.3 eV from measured ones on average, and anion vacancies' 0.5 eV."}, "notes": ["Charges from +4 to −2 were calculated, in a supercell of 96 atoms whose images lie 11.0 Å apart. There, at one mean-value k-point, away from Γ, VASP relaxed 28 defect structures with PBEsol, and then, with r²SCAN, the best at each charge that the defect held. A relaxation stops, often at its first step in the second functional, once it is predicted to gain under 4 meV more in the first or 8 meV in the second, and that gain is counted. One that runs out of steps may have up to 50 meV left. The size correction (after Kumagai and Oba) uses a static permittivity of 11.3 to 19.8 by axis.", "The remaining notes are on the crystal's structure and ground state.", "The gap in r²SCAN is typically 20 to 30% too narrow, by our tests."], "caution": "Some of these results are doubtful; see the notes after them.", "values": {"stable_charges": null, "transition_levels": null}, "structure": {"cell": {"a": 4.691, "b": 5.701, "c": 4.884, "beta": 89.98}, "sites": [["Mg", "2e", 0, 0.177, 0.25], ["Mo", "2f", 0.5, 0.6895, 0.25], ["O", "4g", 0.2438, 0.1217, 0.5975], ["O", "4g", 0.2836, 0.3931, 0.0591]], "relaxed_in": "r²SCAN", "starting_structure": "a calculated one from the Materials Cloud three-dimensional crystals database, as copied in the data set Massive Atomic Diversity"}, "ground_state": {"method": "r²SCAN", "program": "our DFT code", "energy_above_hull_meV_per_atom": 6, "magnetic_order": "none"}, "notes_on_the_results": {"notes": ["VASP then ran HSE06 on seven of the defect's structures and on the perfect cell, with the atoms held. Those are the states that were stable in r²SCAN or might become so, with any other spin that lay lowest in PBEsol but that neither of the two could hold, and the hybrid hasn't tested any other charge. The valence-band top is the perfect cell's highest level, moved by r²SCAN's step from its k-point to the true top, and the gap of 3.9 eV is HSE06's by our DFT code.", "Its levels in HSE06 aren't settled, since not every run finished soundly.", "Counting from the valence-band top, the study from r²SCAN's energies, in the same gap, has (+4/+3) at 1.94 eV; (+3/+2) at 2.32 eV; (+2/+1) at 2.86 eV; (+1/0) at 3.86 eV. Not all of that study's levels are settled.", "These further numbers aren't settled. By HSE06's own states, at +4, +3, +2, +1, −1 and −2, (+4/+3) lies 1.72 eV above the valence-band top, (+3/+2) lies 1.73 eV below the conduction-band bottom, (+2/+1) lies 1.07 eV below the conduction-band bottom and (+1/−1) lies 0.08 eV below the conduction-band bottom.", "The remaining notes are on the crystal's structure and ground state.", "The crystal lies 6 meV per atom above another structure of this formula, a measured one (COD 2300504) in space group C2/m."]}, "run_times": {"this_property": ["Our DFT code, r²SCAN single point (12 atoms, 72 k-points): 7 s on 4 vCPUs (AMD EPYC).", "Our DFT code, HSE06 single point with band energies (12 atoms, 72 k-points, bands at 5 k-points): 58 s on 16 vCPUs (AMD EPYC).", "Our DFT code, r²SCAN single point with band energies (12 atoms, 160 k-points, bands at 4 k-points): 10 s on 4 vCPUs (AMD EPYC).", "Our DFT code, r²SCAN DFPT Γ-point phonons, permittivity and Born charges with their ground state (12 atoms, 108 k-points, further k-points of its own for the field's response): 21 s on 16 vCPUs (Intel Xeon).", "pydefect, finite-size charge corrections, 33 runs: 2 to 5 s each on 4 vCPUs, summing to 90 s.", "Its runs, timed or not, include those on the perfect crystal, and the semilocal search for the defect's structures."]}}